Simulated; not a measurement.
{"formula": "Ba2LaNbO6", "space_group": "C2/m", "property": "refractive index and optical absorption", "method": {"name": "r²SCAN by independent particles, moved to HSE06's gap, without excitons, local fields, phonons or spin–orbit coupling", "program": "dft", "known_error": "In our tests on 54 crystals with direct gaps over 1.2 eV, it missed the refractive index measured below the gap by 3% on average, while Abbe numbers were about a quarter too high, and absorption near the edge was often only half the measured."}, "notes": ["r²SCAN misplaces the f levels of La, so the transitions from or to them are unreliable.", "The onsets share the error of HSE06's gap. In our tests on 35 oxides of early transition metals to which it gave over 4 eV, HSE06's gap was always wider than the measured one, mostly an edge of absorption, by 1.0 eV on average.", "Coordinates of k are in the reciprocal axes of the conventional cell.", "The remaining notes are on the crystal's structure and ground state.", "In a wide-gap oxide of Ti, V, Nb, Ta, Mo or W, the gap in r²SCAN is typically 0 to 15% below the measured edge of absorption, by our tests."], "values": {"refractive_index_at_long_wavelengths": 2.06, "electronic_permittivity": 4.25, "refractive_index_at_589_nm": 2.11, "refractive_index_at_589_nm_by_polarisation": {"along b": 2.1, "at 18° from a": 2.11, "at 17° from c": 2.12}, "birefringence_at_long_wavelengths": 0.02, "birefringence_at_589_nm": 0.022, "abbe_number": 31, "onset_of_direct_absorption_at_1_per_μm_eV": 4.87, "onset_above_band_gap_eV": 0.29, "onset_of_direct_absorption_at_10_per_μm_eV": 5.41, "direct_absorption_at_589_nm_per_μm": 0, "efficiency_of_an_ideal_solar_cell_0.5_μm_thick_by_direct_absorption_percent": 0.0}, "structure": {"cell": {"a": 10.529, "b": 6.093, "c": 6.171, "beta": 125.14}, "sites": [["Ba", "4i", 0.2478, 0, 0.7407], ["La", "2a", 0, 0, 0], ["Nb", "2d", 0, 0.5, 0.5], ["O", "4i", 0.2737, 0, 0.2011], ["O", "8j", 0.0402, 0.2687, 0.3152]], "relaxed_in": "r²SCAN", "starting_structure": "a measured one from the Crystallography Open Database"}, "ground_state": {"method": "r²SCAN", "program": "dft", "energy_above_hull_meV_per_atom": 0, "magnetic_order": "none"}, "notes_on_the_results": {"notes": ["Every transition is moved up by 0.96 eV, which makes the least direct gap 4.67 eV, as in HSE06. The band gap in HSE06 is 4.58 eV, and without phonons nothing is absorbed between the two.", "The transition across r²SCAN's least direct gap, at the zone-boundary point k = (1, 0, 0), is forbidden or nearly so: its Kane energy 2|p|²/m is under 0.01 eV. The first transition at that point whose mean Kane energy is 1 eV or more lies 1.25 eV higher.", "The polarisations' onsets lie close together: their spread, from where one reaches 1 per μm to where all do, is 0.06 eV.", "Up to 12 eV, the mean ε₂, smoothed, has peaks of 7.7 at 6.1 eV and 5.2 at 8.2 eV."]}, "run_times": {"this_property": ["HSE06 single point with band energies (10 atoms, 3×3×3 k-mesh, bands at 6 k-points): 1.7 min on 16 vCPUs (Intel Xeon).", "r²SCAN single point with independent-particle optics, 2 runs (10 atoms, 5×5×5 k-mesh): 15 s (1 k-point for the optics, 46 empty bands) and 4.1 min (61 empty bands) on 4 vCPUs (AMD EPYC).", "Together these used 44 vCPU-minutes."]}}